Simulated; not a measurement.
{"material": "amorphous Si₉₁Zr₉ oxynitride with 39% N", "family": "silicate glasses and oxynitrides", "design": {"base": "Si", "second": "Zr", "second_percent": 9, "third": null, "third_percent": 0, "fourth": null, "fourth_percent": 0, "nitrogen": 39}, "nominal_atomic_percent": {"N": 24.41, "O": 38.18, "Si": 34.04, "Zr": 3.37}, "method": "One cell of this glass, which learned potentials quenched from the melt and DFT then relaxed. One cell's values scatter about the glass's. Springs kept the hot anions from pairing. So fast a quench leaves more disorder than a real glass has, and the composition may really crystallise or unmix. VASP then calculated the cells in r²SCAN+rVV10 at one k-point, without spin. A cell counts as relaxed if no force is over 0.15 eV/Å. A learned potential proposes how the ions follow a strain or a field, and directions in which it slides are pinned. That can leave one cell's modulus a fifth too high. The moduli are Voigt's averages, an upper bound. Neighbours are counted within 1.32 times the cation's usual distance to its three nearest anions, and their means are over the cations. The mean bond length averages each kind of bond's median. The formation energy is from the elements' crystals and molecules, whose runs had their own cutoff and k-meshes, with no correction. The electrons' responses are plain r²SCAN's. The spectrum is of independent electrons on a finer mesh, with the empty bands raised by HSE06's shift. Tauc's line is fitted where α is 30,000 to 200,000 per cm, and no gap is given where it ends well below the cells' lowest transitions. The index is at 633 nm, from ε∞ in a finite field, with that spectrum's dispersion.", "check_against_measurements": {"summary": "Against measurements on dense films and bulk glasses of oxides and oxynitrides, this method's mean error, and its root-mean-square error in a change, were: density 1% low and 5% (45 cases); Young's modulus 18% low and 21% (29 cases); index 1% high and 3% (34 cases); dielectric constant κ 3% low and 37% (76 cases); Tauc gap 13% low and 23% (31 cases, and 1 with no value). Over amorphous materials of all sorts, they were 1% high and 2% for 50 bond lengths, and 1% high and 13% for 53 coordination numbers. No formation energy or thermal conductivity was compared.", "properties": {"density": {"bar": "met", "least_change_taken_as_resolved": "12%"}, "Young's modulus": {"bar": "missed, with an error in a change of 21% (23% among films), against a bar of 11% and 64% for predicting no change", "least_change_taken_as_resolved": "26%"}, "refractive index": {"bar": "missed, with an error in a change of 4.1% among films, against a bar of 3.5% and 19% for predicting no change", "least_change_taken_as_resolved": "7%"}, "dielectric constant κ": {"bar": "missed, with an error in a change of 37% (45% among films), against a bar of 15% and 90% for predicting no change", "least_change_taken_as_resolved": "57%"}, "Tauc gap": {"bar": "missed, with an error in a change of 23%, against a bar of 9% and 39% for predicting no change", "least_change_taken_as_resolved": "26%"}, "mean bond length": {"bar": "missed, with an error in a change of 2.7% among films, against a bar of 2% and 22% for predicting no change", "least_change_taken_as_resolved": "4%"}, "mean coordination number": {"bar": "missed, with an error in a change of 13% (15% among films), against a bar of 10% and 69% for predicting no change", "least_change_taken_as_resolved": "17%"}}}, "atoms_in_the_cell": {"N": 24, "O": 36, "Si": 33, "Zr": 3}, "density_g_per_cm3": 2.814, "youngs_modulus_gpa": 111.137, "mean_coordination": 4.056, "mean_bond_length_angstrom": 1.722, "formation_energy_ev_per_atom": -2.161, "static_dielectric_constant": 5.982, "refractive_index": 1.75, "tauc_gap_ev": 4.168, "bulk_modulus_gpa": 69.33, "shear_modulus_gpa": 45.074, "electronic_dielectric_constant": 2.992, "hse06_gap_between_levels_at_gamma_ev": 4.112, "failures": [], "structure_from_the_learned_potential": {"cubic_cell_side_angstrom": 10.761, "positions_angstrom": {"N": [[5.375, 4.025, 8.011], [7.509, 7.703, 10.326], [1.237, 8.938, 4.214], [10.009, 3.197, 1.997], [6.362, 4.775, 5.802], [2.864, 8.529, 2.366], [9.224, 5.822, 8.928], [3.64, 6.379, 1.068], [7.235, 7.611, 2.368], [3.565, 5.488, 6.508], [9.04, 5.894, 1.023], [3.088, 4.725, 9.347], [10.543, 7.499, 10.539], [2.491, 8.236, 10.361], [10.089, 4.271, 4.829], [9.617, 0.687, 8.398], [10.366, 3.172, 9.95], [1.083, 5.075, 0.692], [5.173, 8.615, 0.314], [4.75, 5.289, 3.609], [7.66, 3.468, 9.191], [9.271, 3.915, 7.274], [6.684, 9.859, 3.83], [1.033, 4.385, 7.016]], "O": [[7.52, 2.609, 0.926], [3.339, 10.653, 9.097], [3.23, 2.325, 8.463], [1.671, 2.511, 1.119], [1.302, 6.447, 8.389], [7.196, 7.594, 5.163], [5.378, 1.195, 4.934], [6.267, 3.146, 3.584], [9.631, 0.998, 0.445], [1.304, 2.81, 3.667], [9.227, 8.781, 3.983], [10.391, 7.486, 5.936], [7.656, 5.243, 3.439], [3.762, 4.066, 1.165], [2.009, 0.427, 2.699], [2.286, 6.324, 4.121], [5.587, 9.437, 6.188], [7.372, 9.968, 1.207], [1.494, 0.657, 7.32], [1.328, 8.938, 8.394], [7.344, 1.296, 7.06], [6.218, 5.341, 1.319], [5.204, 2.703, 10.235], [8.374, 1.045, 2.766], [5.706, 0.977, 2.304], [10.53, 1.86, 6.013], [4.525, 7.429, 5.081], [5.903, 6.896, 7.33], [1.14, 1.046, 9.799], [7.111, 0.946, 9.688], [4.12, 8.375, 8.257], [3.833, 10.116, 4.317], [0.421, 6.977, 2.484], [3.702, 2.356, 3.127], [10.25, 10.075, 6.067], [7.338, 9.648, 8.252]], "Si": [[2.227, 2.022, 2.577], [3.708, 6.04, 4.817], [10.664, 0.56, 6.979], [7.604, 5.966, 1.995], [1.101, 7.735, 9.512], [2.903, 9.12, 8.951], [9.192, 4.093, 9.011], [10.487, 8.841, 5.043], [3.624, 8.056, 0.87], [10.619, 3.485, 3.543], [1.708, 7.577, 3.249], [2.316, 5.176, 7.784], [6.777, 8.462, 0.936], [7.645, 8.429, 3.833], [6.821, 2.466, 10.227], [2.801, 5.104, 0.269], [6.297, 4.667, 4.149], [5.808, 7.841, 5.947], [5.23, 5.282, 6.96], [5.359, 10.33, 4.84], [2.299, 1.045, 8.669], [8.929, 6.818, 10.264], [7.856, 0.419, 8.328], [2.518, 9.837, 3.429], [10.57, 3.454, 6.244], [10.325, 1.412, 9.79], [4.268, 3.42, 9.094], [0.412, 3.494, 0.686], [4.664, 5.276, 1.876], [10.715, 6.35, 1.087], [8.874, 1.97, 1.531], [7.056, 0.101, 2.505], [5.205, 1.959, 3.491]], "Zr": [[7.197, 3.271, 7.138], [6.0, 8.421, 9.015], [10.285, 5.93, 7.117]]}}, "structure_relaxed_by_dft": {"cubic_cell_side_angstrom": 10.763, "positions_angstrom": {"N": [[5.387, 4.036, 8.028], [7.507, 7.713, 10.335], [1.238, 8.935, 4.218], [10.002, 3.211, 2.001], [6.353, 4.767, 5.802], [2.863, 8.549, 2.36], [9.207, 5.818, 8.924], [3.635, 6.383, 1.076], [7.236, 7.614, 2.371], [3.562, 5.481, 6.509], [9.04, 5.903, 1.02], [3.094, 4.73, 9.35], [10.547, 7.494, 10.526], [2.501, 8.235, 10.35], [10.088, 4.298, 4.848], [9.627, 0.679, 8.403], [10.363, 3.17, 9.954], [1.084, 5.078, 0.694], [5.173, 8.61, 0.308], [4.752, 5.298, 3.609], [7.649, 3.445, 9.18], [9.275, 3.893, 7.284], [6.69, 9.868, 3.839], [1.031, 4.378, 7.026]], "O": [[7.521, 2.591, 0.916], [3.346, 10.657, 9.079], [3.23, 2.338, 8.462], [1.667, 2.515, 1.128], [1.3, 6.444, 8.385], [7.193, 7.595, 5.168], [5.379, 1.204, 4.943], [6.266, 3.154, 3.583], [9.646, 0.997, 0.456], [1.298, 2.858, 3.666], [9.231, 8.779, 3.987], [10.403, 7.488, 5.939], [7.665, 5.245, 3.445], [3.77, 4.062, 1.159], [1.99, 0.448, 2.742], [2.286, 6.325, 4.111], [5.589, 9.444, 6.197], [7.371, 9.978, 1.216], [1.494, 0.67, 7.317], [1.334, 8.94, 8.379], [7.347, 1.279, 7.055], [6.221, 5.342, 1.319], [5.202, 2.675, 10.233], [8.382, 1.054, 2.781], [5.705, 0.98, 2.31], [10.523, 1.859, 5.998], [4.523, 7.424, 5.092], [5.915, 6.89, 7.331], [1.151, 1.045, 9.802], [7.11, 0.917, 9.683], [4.132, 8.38, 8.243], [3.835, 10.117, 4.329], [0.426, 6.987, 2.476], [3.697, 2.367, 3.144], [10.254, 10.082, 6.062], [7.374, 9.622, 8.231]], "Si": [[2.22, 2.039, 2.594], [3.703, 6.035, 4.818], [10.663, 0.565, 6.976], [7.608, 5.969, 1.998], [1.106, 7.738, 9.507], [2.909, 9.12, 8.939], [9.178, 4.082, 9.016], [10.491, 8.844, 5.045], [3.625, 8.062, 0.868], [10.604, 3.52, 3.548], [1.714, 7.585, 3.242], [2.316, 5.166, 7.786], [6.774, 8.473, 0.943], [7.65, 8.431, 3.836], [6.818, 2.441, 10.222], [2.802, 5.105, 0.272], [6.299, 4.675, 4.148], [5.805, 7.847, 5.952], [5.231, 5.28, 6.965], [5.363, 10.338, 4.847], [2.304, 1.052, 8.666], [8.927, 6.822, 10.261], [7.87, 0.402, 8.325], [2.513, 9.846, 3.441], [10.575, 3.452, 6.248], [10.335, 1.41, 9.798], [4.277, 3.425, 9.104], [0.409, 3.499, 0.688], [4.664, 5.277, 1.875], [10.717, 6.358, 1.08], [8.88, 1.972, 1.537], [7.063, 0.111, 2.515], [5.204, 1.967, 3.495]], "Zr": [[7.203, 3.256, 7.119], [6.01, 8.414, 9.008], [10.273, 5.931, 7.118]]}}, "run_times": ["melt and quench on the learned potential PET-MAD-S 1.6 (with VASP's single points, to correct its pressure), 6 runs (96 to 99 atoms): 3,021 to 7,133 s each on 4 vCPUs (AMD EPYC, Intel Xeon).", "r²SCAN+rVV10 relaxation in VASP, 6 runs (96 to 99 atoms): 224 to 471 s each on 16 vCPUs (AMD EPYC, Intel Xeon).", "r²SCAN response to a field in VASP, 4 runs (96 to 99 atoms): 612 to 1,815 s each on 16 vCPUs (AMD EPYC, Intel Xeon).", "r²SCAN+rVV10 force constants in VASP, 4 runs (96 to 99 atoms): 315 to 1,145 s each on 16 vCPUs (AMD EPYC, Intel Xeon).", "r²SCAN+rVV10 elastic constants in VASP, 6 runs (96 to 99 atoms): 576 to 1,153 s each on 16 vCPUs (AMD EPYC, Intel Xeon).", "HSE06 levels in VASP, 4 runs (96 to 99 atoms): 94 to 166 s each on 16 vCPUs (AMD EPYC, Intel Xeon).", "r²SCAN optical spectrum in VASP, 4 runs (96 to 99 atoms): 289 to 758 s each on 16 vCPUs (AMD EPYC, Intel Xeon)."]}